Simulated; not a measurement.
{"molecule": "Re(O)Me", "what": "The cross section and rate for the ionisation of methyloxorhenium by electrons, with its polarisability, in the gas", "formula": "CH3ORe", "ligands": {"Me": "methyl"}, "about": "Each species is calculated as one molecule in vacuum, in its lowest form found. Molecules are chosen to fill series, and some have never been made.", "series": ["The ions of M(O)Me, in the gas", "The ions of Re(O)X, in the gas", "The ions of ReOₙMe, in the gas"], "method": {"structure": "The lowest form found of the neutral, a triplet, from starts that the learned potential OrbMol-v2 proposed. It was relaxed in ωB97X-D3(BJ), in PySCF.", "cross_section": "The binary-encounter-Bethe (BEB) model of Kim and Rudd (Phys. Rev. A 50, 3954), a formula with no fitted constant, on the binding and kinetic energies of Hartree–Fock orbitals from PySCF 2.15.1. Those are in def2-TZVP. The level with the largest share (97%) of the orbital that ωB97X-D3(BJ)'s ion lacks is moved to ωB97M-V's vertical ionisation energy, as is any that lies above that, and the others keep Hartree–Fock's energies, which are often too deep. The rates depend strongly on those levels, so they're rougher than the peak. It's the total over all the ions that a collision gives, but leaves out excitation followed by autoionisation. Orbitals of like energies are listed together. Atoms beyond Ne have that basis uncontracted, and SBKJC core potentials, after Huo and Kim (Chem. Phys. Lett. 319, 576). Ionisation from those cores is left out.", "on_G₀W₀'s_levels": "The same sum, on ωB97X-D3(BJ)'s orbitals in that basis, with their binding energies from PySCF's G₀W₀ (density-fitted, by analytic continuation), and with no level moved. Each estimates a band of the photoelectron spectrum, without spin–orbit coupling, though beyond about 20 eV a real band often breaks up into satellites. Levels that DFT puts deeper than 40 eV only keep DFT's energies, and are marked so. A level's make-up is Löwdin's, in the free atoms' orbitals. Each spin has levels of its own, which only roughly stand for the ion's multiplets.", "dipole_and_polarisability": "ωB97M-V without its VV10 term, in PySCF, with all electrons in x2c-TZVPPall and diffuse functions. The polarisability is the electronic part alone, from the dipole in small static fields."}, "checks_against_measurements": ["On 1 measured peak cross section of a transition metal's compound, BEB on Hartree–Fock's levels is off by 0.30 Å² (2.0%), but that is too few to judge. BEB on G₀W₀'s levels is off by 9.7%.", "The rates, and the cross sections away from the peak, aren't checked.", "On 23 measured first photoelectron bands of transition metals' compounds (mostly closed shells), G₀W₀ is off by a mean of 0.25 eV (2.6%) and at most 0.7 eV, which passes the limit of 5% that was set beforehand. Their deeper levels aren't checked.", "On 16 measured polarisabilities (of hydrides, halides, three metallocenes and OsO4), ωB97M-V is off by a mean of 0.31 Å³ (3.6%), which passes the limit of 6% that was set beforehand, as do its trends. It had no case like this one, so this counts as unchecked."], "vertical_ionisation_energy_eV": {"ωB97M-V": 8.46, "PBE0-D3(BJ)": 8.25, "r²SCAN-D4": 8.22, "B2GP-PLYP-D3(BJ)": 8.55, "CCSD(T)": 8.37}, "Hartree–Fock_orbitals_[binding_eV,kinetic_eV,electrons]": [[8.4, 35.4, 1, "moved to the ionisation energy"], [9.3, 31.2, 1], [10.3, 48.7, 1], [11.5, 49.9, 1], [12.3, 38.9, 1], [12.8, 38.4, 1], [13.4, 49.2, 1], [15.0, 51.8, 3], [15.3, 47.5, 2], [15.6, 29.3, 1], [15.8, 26.2, 1], [16.2, 49.1, 1], [16.5, 40.9, 1], [25.7, 33.8, 2], [33.4, 81.0, 1], [34.6, 83.9, 1], [56.7, 54.2, 2], [59.1, 52.7, 1], [61.0, 52.8, 3], [100.6, 39.9, 1], [103.1, 39.4, 1], [305.4, 435.9, 2], [560.2, 794.6, 2]], "BEB_cross_section_Å²": {"10 eV": 0.198, "12 eV": 0.642, "15 eV": 1.55, "20 eV": 3.62, "30 eV": 6.47, "50 eV": 8.75, "70 eV": 9.29, "100 eV": 9.13, "200 eV": 7.41, "500 eV": 4.45, "1000 eV": 2.72}, "its_peak": {"eV": 77, "Å²": 9.31}, "BEB_rate_coefficient_for_Maxwellian_electrons_m³_per_s": {"kT = 2 eV": {"value": 3.3e-16, "with_the_methods'_highest_and_lowest_ionisation_energies": [3.3e-16, 3.6e-16]}, "kT = 3 eV": {"value": 2.3e-15, "with_the_methods'_highest_and_lowest_ionisation_energies": [2.3e-15, 2.4e-15]}, "kT = 5 eV": {"value": 1.4e-14, "with_the_methods'_highest_and_lowest_ionisation_energies": [1.4e-14, 1.4e-14]}, "kT = 10 eV": {"value": 6.7e-14, "with_the_methods'_highest_and_lowest_ionisation_energies": [6.6e-14, 6.8e-14]}}, "on_G₀W₀'s_levels": {"G₀W₀_levels_[binding_eV,kinetic_eV,electrons,make-up]": [[7.8, 33.1, 1, "55% Re 5d, 39% Re 6s"], [8.6, 33.9, 1, "46% Re 6s, 33% Re 5d"], [8.8, 48.2, 1, "75% Re 5d"], [9.4, 49.5, 1, "93% Re 5d"], [11.3, 39.9, 1, "55% C 2p, 20% O 2p"], [11.8, 38.3, 1, "50% C 2p, 24% Re 5d"], [13.3, 54.1, 2, "68% O 2p, 24% Re 5d"], [13.4, 48.0, 1, "47% O 2p, 21% Re 5d"], [13.9, 50.3, 1, "42% O 2p, 25% C 2p"], [13.9, 57.9, 2, "60% O 2p, 26% Re 5d"], [14.8, 27.5, 2, "52% C 2p, 34% H 1s"], [15.0, 37.7, 2, "38% C 2p, 21% O 2p"], [22.6, 34.7, 2, "52% C 2s, 40% H 1s"], [28.7, 83.9, 2, "81% O 2s"], [52.1, 54.1, 2, "100% Re 5p", "DFT's"], [53.9, 53.3, 3, "98% Re 5p", "DFT's"], [54.8, 52.8, 1, "96% Re 5p", "DFT's"], [91.6, 40.3, 2, "97% Re 5s", "DFT's"], [279.6, 435.5, 2, "99% C 1s", "DFT's"], [524.0, 793.9, 2, "100% O 1s", "DFT's"]], "BEB_cross_section_Å²": {"8 eV": 0.0286, "10 eV": 0.516, "12 eV": 1.22, "15 eV": 2.51, "20 eV": 5.01, "30 eV": 8.15, "50 eV": 10.5, "70 eV": 11.0, "100 eV": 10.7, "200 eV": 8.52, "500 eV": 5.05, "1000 eV": 3.07}, "its_peak": {"eV": 72, "Å²": 11.0}, "BEB_rate_coefficient_for_Maxwellian_electrons_m³_per_s": {"kT = 2 eV": 6.4e-16, "kT = 3 eV": 3.8e-15, "kT = 5 eV": 2e-14, "kT = 10 eV": 8.7e-14}, "agreement": "Its first level, at 7.75 eV, is 6% below ωB97M-V's vertical ionisation energy without its spin–orbit shift. Its peak is 18% above that on Hartree–Fock's levels, and its rate at kT = 3 eV is 65% above theirs."}, "in_ωB97M-V": {"dipole_moment_D": 2.73, "mean_polarisability_Å³": 9.64}, "atoms_in_ωB97X-D3(BJ)_Å": "Re 0.000 0.000 0.000; O -1.094 1.055 0.673; C 1.838 0.598 -0.698; H 1.871 0.361 -1.771; H 2.596 -0.012 -0.185; H 2.069 1.653 -0.554", "run_times": ["ωB97X-D3(BJ) relaxations of a neutral species, with its vibrations, and its single points in four functionals and with spin–orbit coupling, and its ions at that structure, its Hartree–Fock orbitals and its dipole in small fields, in PySCF (6 atoms): 1,615 s on 4 vCPUs (AMD EPYC).", "ωB97X-D3(BJ) single points of a neutral and its cation, with the neutral's Hartree–Fock orbitals and G0W0 levels, in PySCF (6 atoms): 33 s on 4 vCPUs (AMD EPYC)."]}